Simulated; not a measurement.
{"formula": "CaAs2O6", "space_group": "P-31m", "property": "point defect", "of": {"defect": "Cl on O's site"}, "method": {"name": "r²SCAN supercell at one k-point, searched from several starting structures in PBEsol, relaxed in VASP, given its energies by single points in our DFT code, corrected for its size, and set against HSE06's band edges", "program": "VASP 6.6.1 for the supercells' structures, with our DFT code for their energies, our DFT code for the band edges and the permittivity, and pydefect 0.10.1 for the correction", "known_error": "Twenty donors' levels were 0.15 eV from measured ones on average, but the seven deeper than 0.1 eV were 0.4 off and the worst 1.4; formation energies were 0.5 eV off for Schottky and Frenkel pairs, nearly all in halides, and a like calculation of neutral oxygen vacancies was 0.8 eV off. All those tests but the oxygen vacancies' had VASP's energies for the supercells, and not our DFT code's. The cells weren't relaxed again in our DFT code, which would usually change the energies only slightly. A capture's relaxation and emission peak are more sensitive to that."}, "notes": ["Charges from +1 to −1 were calculated, in a supercell of 72 atoms whose images lie 9.7 Å apart. There, at one mean-value k-point, away from Γ, VASP relaxed eight defect structures with PBEsol, and then, with r²SCAN, the best at each charge that the defect held. A relaxation stops, often at its first step in the second functional, once it is predicted to gain under 4 meV more in the first or 8 meV in the second, and that gain is counted. One that runs out of steps may have up to 50 meV left. The size correction (after Kumagai and Oba) uses a static permittivity of 7.0 to 11.1 by axis.", "The remaining notes are on the crystal's structure and ground state.", "The gap in r²SCAN is typically 20 to 30% too narrow, by our tests."], "caution": "Some of these results are doubtful; see the notes after them.", "structure": {"cell": {"a": 4.841, "c": 5.098}, "sites": [["Ca", "1a", 0, 0, 0], ["As", "2d", "1/3", "2/3", 0.5], ["O", "6k", 0.3769, 0, 0.2981]], "relaxed_in": "r²SCAN", "starting_structure": "a calculated one from the Materials Project"}, "values": {"host_band_gap_eV": 5.71, "stable_charges": [1, 0, -1], "transition_levels": [{"charges": "+1/0", "above_valence_band_eV": 4.51, "below_conduction_band_eV": 1.2}, {"charges": "0/-1", "above_valence_band_eV": 4.61, "below_conduction_band_eV": 1.1}], "formation_energy_with_fermi_level_at_valence_band_top_eV": {"+1": -0.81, "0": 3.7, "-1": 8.31}, "formation_energy_with_fermi_level_in_mid_gap_eV": 2.05, "growth_for_these_energies": {"favours_the_defect": "most", "chemical_potentials_from_elements_at_0_K_eV": {"Cl": -1.2, "O": -1.67}, "in_equilibrium_with": ["Cl₂ gas at 1000 K and 1 bar", "solid As₂O₃ from the Materials Project", "solid Ca₂(AsO₄)Cl from the Materials Project"]}, "unpaired_electrons": {"+1": 0, "0": 1, "-1": 0}, "capture_of_a_carrier": {"charge_before": 0, "captures": "hole", "zero_phonon_line_eV": 4.51, "relaxation_energy_eV": 1.48, "mean_phonon_energy_meV": 65, "huang_rhys_factor": 22.9, "classical_barrier_to_nonradiative_capture_eV": 1.54, "emission_peak_if_radiative_eV": 3.02, "emission_width_at_300_K_eV": 0.79}}, "ground_state": {"method": "r²SCAN", "program": "our DFT code", "energy_above_hull_meV_per_atom": 0, "magnetic_order": "none"}, "notes_on_the_results": {"notes": ["Aligned by the mean electrostatic potential, HSE06's valence-band top lies 0.85 eV below r²SCAN's, and its conduction-band bottom 0.41 eV above r²SCAN's, whose gap is 4.45 eV with the supercell's settings. Unless it is said below, a deep level stays put while those edges move, so its depth changes by that edge's shift.", "The formation energies and levels are from single points in our DFT code with r²SCAN, at the same k-point, on the structures that VASP relaxed: the perfect cell's and the defect's at charges of +1, 0 and −1. The elements' energies are our DFT code's too, as the chemical potentials are. The structures, the spins, the orbitals that decide which states count and the relaxation that follows a capture are VASP's. So are r²SCAN's own gap and band edges above, and the energy by which the perfect crystal traps a carrier, which therefore compares only roughly with the energies here.", "At a charge of +1, it has 2 As at 2.37 Å, 2 Ca at 2.56 to 3.14 Å and 6 O at 2.74 to 2.81 Å, where O had 2 As at 1.84 Å, 1 Ca at 2.37 Å and 5 O at 2.38 to 2.63 Å, and lies 0.6 Å off the site. At a charge of 0, with one unpaired electron and 49% of the atoms' spin on one As and one O, it has 2 As at 2.36 to 2.54 Å, 2 Ca at 2.53 to 3.02 Å and 3 O at 2.65 to 2.73 Å, where O had 2 As at 1.84 Å, 1 Ca at 2.37 Å and 2 O at 2.63 Å, and lies 0.7 Å off the site. At a charge of −1, it has 2 As at 2.41 to 2.65 Å, 2 Ca at 2.53 to 2.94 Å and 4 O at 2.59 to 2.82 Å, where O had 2 As at 1.84 Å, 1 Ca at 2.37 Å and 2 O at 2.63 Å, and lies 0.9 Å off the site.", "At a charge of 0 the defect can capture a hole from the valence-band top, which frees 4.51 eV. The atoms then move, by 2.2 amu^½ Å in mass-weighted distance, and give 1.48 eV to phonons, so the emission peaks at 3.02 eV. Of that relaxation, 0.40 eV is the correction for the cell's size, mostly for the ions' polarisation beyond it. The motion and its forces are only those within the cell. By the forces that set off that motion, the phonons' mean energy is 65 meV, and so the Huang–Rhys factor is 23. That makes the band 0.73 eV wide at half its height in the cold, and 0.79 eV at 300 K. The two states' parabolas cross 1.5 eV up, which is the classical barrier to capture without light. Any error in HSE06's gap passes into these energies. Stiff modes rule the phonons' mean energy, so the Huang–Rhys factor is a lower bound. The hole is taken from its band's edge, though by this method it first traps itself in this crystal, by 0.88 eV, which would lower the zero-phonon line by as much. In our tests in GaN, this method's emission peaks were 0.15 to 0.9 eV too low.", "Cl₂ and O₂ are taken as no richer than at 1000 K and 1 bar, and all else is at 0 K. With the Fermi level less than 0.81 eV above the valence-band top its energy is below zero, so it would form until it had pushed the Fermi level back.", "The charge 0 is stable by only 0.05 eV, which is within this method's error, so it may not be stable at all. Only the nearest neighbours are listed, so longer bonds may be left out. HSE06 often makes so wide a gap too narrow, by a few tenths of an eV or, in the widest, by over 2 eV, so levels may lie further from one edge or both than is given, and one just inside the true gap may be missed. The edges' error also passes into the formation energies of charged states, and of those with a shallow or localised carrier."]}, "run_times": {"this_property": ["Our DFT code, r²SCAN single point, 5 runs: from 6 s (9 atoms, 5×5×5 k-mesh) to 72 s (72 atoms, 1 k-point, spin-polarised) on 4 vCPUs, summing to 2.9 min.", "Our DFT code, HSE06 single point with band energies (9 atoms, 4×4×4 k-mesh, bands at 4 k-points): 21 s on 16 vCPUs (AMD EPYC).", "Our DFT code, r²SCAN single point with band energies (9 atoms, 6×6×6 k-mesh, bands at 4 k-points): 7 s on 4 vCPUs (AMD EPYC).", "Our DFT code, r²SCAN DFPT Γ-point phonons, permittivity and Born charges with their ground state (9 atoms, 5×5×5 k-mesh, further k-points of its own for the field's response): 11 s on 16 vCPUs (AMD EPYC).", "pydefect, finite-size charge corrections, 9 runs: 2 s each on 4 vCPUs, summing to 18 s.", "Its runs, timed or not, include those on the perfect crystal, and any on an element, but not those behind its hull of competing phases."]}}